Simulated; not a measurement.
{"material": "amorphous SiO₂/largely crystalline HfO₂ with an oxide layer of 75% Ga and 25% Nb", "family": "dipole layers between amorphous silica and largely crystalline hafnia", "design": {"dopant": "Nb", "codopant": "Ga", "share": 75}, "added_cations_1e14_per_cm2": {"Ga": 5.44, "Nb": 1.81}, "method": "Learned potentials made this structure. NEP89 quenched the two films, and PET-MAD relaxed them, and then, with every mass set to 25 u, melted the middle of the stack at 5000 K, held it at 3200 K for 4.5 ps, cooled it to 1400 K in 9 ps and then to 100 K, and relaxed it. r²SCAN at 500 eV (PAW, Γ point, dipole correction) then relaxed it for up to 12 steps, towards 0.12 eV/Å. Atoms tagged 0 stayed where the potentials put them, and those tagged 2 moved as one body. The undoped stacks' and crystalline oxides' values were calculated beforehand in the DFT code, with the same PAW files. A threshold shift is the vacuum step of a blank, which is the same stack with a layer of HfO₂, less this stack's.", "check_against_measurements": "This method missed its check: for six elements, differences between mean shifts were 0.32 V off, where 0.25 was allowed and predicting no change gives 0.44. That supports a large change's direction, and not its size. The other quantities are unchecked. No measured shift was compared for Ga. No measured shift was compared for Nb.", "limits": "There is no silicon channel, gate metal or fixed charge, and the layer was put at the interface by hand. The potentials have no explicit long-range electrostatics. PET-MAD's energies favour large dipoles more than r²SCAN's do, so it probably exaggerates differences between layers. The slab's free faces can set its gap. The melt's height is fixed by an assumed volume for each oxide, which the added thickness mostly repeats.", "note": "This is one small glass. Its step scatters from glass to glass by 0.6 to 1.2 V, depending on the layer, so only the mean of many is a prediction. A state's shares are as the DFT code divides it among the atoms, and another division would give other shares.", "zero_of_the_shifts": "The blank only adds HfO₂ to HfO₂, which should shift nothing, yet its vacuum step lies 0.26 ± 0.05 V from that of the stack with no layer, for an unknown cause. So the zero of these shifts is unsure by about that much, and those from the blank were mostly more negative than the measured ones.", "threshold_shift_of_all_cells_V": {"mean": 0.107, "standard_error": 0.062, "cells": 126, "mean_from_the_stack_with_no_layer": 0.369}, "r2SCAN": {"vacuum_step_hafnia_less_silica_eV": -1.72, "slab_gap_eV": 3.466, "highest_filled_state_shares": {"O": 0.95, "Si": 0.03, "Hf": 0.0, "Ga": 0.01, "Nb": 0.0}, "lowest_empty_state_shares": {"O": 0.33, "Si": 0.01, "Hf": 0.03, "Ga": 0.02, "Nb": 0.6}, "threshold_shift_V": 0.095, "largest_force_left_eV_per_angstrom": 0.108, "dopants": {"Ga": {"effective_coordination_number": 4.02, "oxygen_bond_angstrom": 1.858, "share_of_its_oxygens_on_Si": 0.46, "share_of_its_oxygens_on_Hf": 0.58}, "Nb": {"effective_coordination_number": 4.16, "oxygen_bond_angstrom": 1.886, "share_of_its_oxygens_on_Si": 0.38, "share_of_its_oxygens_on_Hf": 0.5}}, "Si_O_Si_bridges": 38, "oxygens_on_one_Si": 20, "O_O_bonds": 0}, "structure_from_the_learned_potentials": {"cell_angstrom": [10.5, 10.5, 29.0], "elements": "O Si O O O O O O O O O O O Si Si Si O O Si Si O O O O Si Si O Si Si O Si O Si O O O O Si O Si Si O O O Si O O O O O Si O O O O O O O Si O Si O Si O O Si Si Si Si O O O O Hf O O O Hf O O O Hf O O Hf O O Hf Hf O O Hf O O O O Hf O O O O Hf Hf O Hf O Hf Hf O Hf O O O Hf O O Hf O O Hf O O O Hf Hf O Hf O O O O Hf Hf O O Hf O O O O O Hf O O Ga Ga O Ga O O O Ga O O Nb O O Ga O O O O Nb Ga O O", "tags": "1001100011101111001100100000111001101100011111010110100111100001110011001211212221112211222111111221212222212112122211212211211122122112211122211111111111111111111111", "positions_angstrom": [[7.636, 9.113, 12.183], [8.002, 7.991, 6.173], [7.133, 3.147, 7.544], [8.111, 6.448, 9.574], [3.386, 7.764, 10.097], [8.863, 3.274, 5.636], [6.727, 7.056, 5.786], [1.797, 2.548, 8.623], [9.551, 7.277, 12.193], [4.916, 4.503, 12.876], [3.377, 5.046, 10.945], [3.029, 1.208, 6.709], [2.18, 2.456, 15.212], [9.916, 9.594, 15.407], [9.308, 3.669, 13.222], [4.648, 1.677, 16.471], [7.755, 9.486, 5.511], [6.931, 1.698, 5.287], [3.503, 3.952, 12.132], [3.79, 0.8, 12.06], [6.109, 5.636, 7.919], [7.339, 0.576, 7.647], [0.006, 2.685, 13.68], [2.779, 5.827, 8.524], [5.842, 5.8, 6.332], [6.678, 1.872, 8.414], [9.803, 2.257, 8.092], [6.895, 0.259, 6.089], [3.223, 9.328, 9.567], [3.797, 0.304, 16.054], [0.341, 6.326, 12.3], [10.271, 7.116, 8.304], [10.006, 3.238, 6.773], [1.671, 9.493, 9.261], [8.145, 3.112, 12.206], [5.298, 10.439, 6.091], [7.095, 4.265, 10.104], [8.19, 3.162, 10.533], [10.113, 4.796, 7.219], [2.876, 5.554, 6.925], [8.895, 7.682, 8.962], [7.407, 1.872, 9.882], [9.766, 3.444, 10.194], [3.722, 10.365, 10.749], [9.249, 8.817, 12.551], [8.365, 3.93, 14.592], [8.03, 8.326, 7.757], [2.244, 4.071, 13.141], [1.516, 6.285, 6.34], [6.299, 8.865, 14.869], [1.302, 3.458, 14.344], [4.183, 9.732, 8.256], [10.444, 9.762, 12.142], [0.881, 2.665, 6.124], [4.234, 6.1, 6.201], [9.265, 8.865, 9.966], [5.781, 1.147, 17.517], [2.882, 8.115, 15.685], [2.678, 6.292, 10.088], [3.01, 3.944, 6.731], [10.464, 6.344, 6.88], [6.355, 4.455, 5.517], [4.367, 0.51, 7.294], [1.249, 6.385, 10.938], [0.345, 1.172, 10.369], [6.709, 5.684, 9.441], [2.219, 2.569, 7.043], [7.271, 3.165, 5.931], [0.284, 2.363, 9.363], [5.704, 6.361, 10.49], [9.401, 7.14, 5.874], [5.075, 1.674, 8.197], [7.207, 10.351, 19.244], [9.263, 10.047, 23.285], [4.399, 9.707, 19.036], [5.956, 7.858, 17.349], [5.763, 8.584, 21.892], [7.831, 0.945, 17.544], [2.263, 0.807, 21.705], [2.264, 3.332, 21.893], [7.514, 0.841, 23.661], [6.308, 4.081, 14.392], [8.694, 10.227, 16.306], [3.785, 2.811, 17.294], [7.512, 7.465, 22.182], [4.012, 6.091, 23.653], [3.842, 6.757, 17.837], [9.459, 4.507, 16.606], [2.264, 10.049, 23.286], [4.014, 8.899, 23.713], [9.261, 0.801, 21.702], [1.93, 2.752, 18.548], [3.993, 7.277, 20.173], [9.121, 5.013, 18.726], [0.616, 9.849, 20.227], [0.341, 3.39, 17.642], [6.883, 7.03, 15.661], [4.013, 0.841, 23.657], [2.264, 8.582, 21.894], [8.317, 2.916, 17.278], [5.764, 6.058, 21.7], [2.33, 6.451, 19.374], [4.013, 2.216, 22.186], [9.263, 3.327, 21.897], [5.763, 4.8, 23.282], [7.51, 3.651, 23.712], [4.012, 7.468, 22.183], [9.254, 3.036, 19.329], [7.512, 8.899, 23.708], [4.287, 4.815, 17.318], [3.941, 1.613, 20.032], [0.514, 3.648, 23.712], [7.533, 7.292, 20.077], [5.764, 10.05, 23.285], [9.265, 8.578, 21.894], [0.51, 6.089, 23.662], [9.224, 9.958, 19.946], [1.106, 6.375, 17.433], [9.267, 6.051, 21.701], [2.5, 10.355, 19.784], [2.258, 6.056, 21.703], [4.014, 3.65, 23.711], [1.971, 0.828, 18.224], [4.001, 8.764, 17.248], [0.513, 7.462, 22.187], [8.538, 6.276, 16.274], [5.744, 6.874, 19.264], [5.294, 0.472, 12.722], [0.514, 8.898, 23.713], [7.513, 6.092, 23.653], [2.842, 4.588, 18.891], [2.263, 4.8, 23.285], [7.512, 2.214, 22.187], [0.511, 6.959, 20.067], [5.854, 5.206, 15.947], [0.514, 2.213, 22.186], [5.763, 3.333, 21.891], [0.555, 0.171, 15.195], [5.753, 5.08, 18.653], [0.603, 2.604, 20.109], [5.766, 0.807, 21.704], [9.263, 4.799, 23.285], [0.511, 0.839, 23.657], [5.417, 2.502, 15.266], [0.478, 8.139, 17.855], [5.585, 6.249, 12.253], [9.478, 1.004, 18.714], [2.238, 0.655, 14.871], [10.071, 4.924, 12.579], [9.374, 8.33, 18.681], [3.761, 2.411, 11.712], [5.541, 0.644, 19.667], [0.554, 4.659, 15.24], [2.741, 0.368, 13.172], [6.023, 9.279, 13.091], [2.202, 8.594, 18.464], [7.574, 2.397, 20.081], [0.253, 9.873, 10.331], [0.167, 8.293, 16.07], [4.893, 7.929, 12.627], [1.232, 6.743, 13.64], [3.084, 5.385, 15.675], [1.749, 6.623, 15.49], [9.211, 6.576, 19.654], [6.722, 6.113, 13.749], [9.102, 8.924, 14.179]]}, "structure_after_r2SCAN": {"cell_angstrom": [10.5, 10.5, 29.0], "elements": "O Si O O O O O O O O O O O Si Si Si O O Si Si O O O O Si Si O Si Si O Si O Si O O O O Si O Si Si O O O Si O O O O O Si O O O O O O O Si O Si O Si O O Si Si Si Si O O O O Hf O O O Hf O O O Hf O O Hf O O Hf Hf O O Hf O O O O Hf O O O O Hf Hf O Hf O Hf Hf O Hf O O O Hf O O Hf O O Hf O O O Hf Hf O Hf O O O O Hf Hf O O Hf O O O O O Hf O O Ga Ga O Ga O O O Ga O O Nb O O Ga O O O O Nb Ga O O", "tags": "1001100011101111001100100000111001101100011111010110100111100001110011001211212221112211222111111221212222212112122211212211211122122112211122211111111111111111111111", "positions_angstrom": [[7.665, 8.984, 12.288], [8.002, 7.991, 6.173], [7.133, 3.147, 7.544], [8.161, 6.407, 9.543], [3.48, 7.797, 10.063], [8.863, 3.274, 5.636], [6.727, 7.056, 5.786], [1.797, 2.548, 8.623], [9.662, 7.134, 12.114], [5.194, 4.551, 12.695], [3.477, 5.108, 10.922], [3.029, 1.208, 6.709], [2.304, 2.396, 15.351], [10.279, 9.401, 15.202], [9.644, 3.626, 13.083], [5.191, 1.598, 16.046], [7.755, 9.486, 5.511], [6.931, 1.698, 5.287], [3.79, 3.957, 12.001], [3.967, 0.916, 11.911], [6.109, 5.636, 7.919], [7.339, 0.576, 7.647], [0.302, 2.61, 13.564], [2.779, 5.827, 8.524], [5.842, 5.8, 6.332], [6.678, 1.872, 8.414], [9.803, 2.257, 8.092], [6.895, 0.259, 6.089], [3.249, 9.344, 9.565], [4.242, 0.307, 15.617], [0.541, 6.301, 12.184], [10.271, 7.116, 8.304], [10.006, 3.238, 6.773], [1.683, 9.505, 9.332], [8.292, 3.169, 12.201], [5.298, 10.439, 6.091], [7.089, 4.301, 10.158], [8.214, 3.197, 10.503], [10.113, 4.796, 7.219], [2.876, 5.554, 6.925], [8.895, 7.682, 8.962], [7.416, 1.904, 9.883], [9.783, 3.472, 10.154], [3.807, 10.384, 10.7], [9.28, 8.638, 12.521], [8.779, 4.0, 14.446], [8.03, 8.326, 7.757], [2.623, 3.855, 13.101], [1.516, 6.285, 6.34], [6.206, 8.842, 14.918], [1.605, 3.364, 14.266], [4.183, 9.732, 8.256], [10.416, 9.681, 12.186], [0.881, 2.665, 6.124], [4.234, 6.1, 6.201], [9.256, 8.844, 10.002], [6.346, 0.944, 16.972], [3.406, 8.031, 15.387], [2.782, 6.332, 10.05], [3.01, 3.944, 6.731], [10.464, 6.344, 6.88], [6.355, 4.455, 5.517], [4.367, 0.51, 7.294], [1.327, 6.439, 10.78], [0.29, 1.175, 10.38], [6.735, 5.701, 9.411], [2.219, 2.569, 7.043], [7.271, 3.165, 5.931], [0.288, 2.356, 9.353], [5.741, 6.475, 10.387], [9.401, 7.14, 5.874], [5.075, 1.674, 8.197], [7.828, 10.256, 18.932], [9.94, 9.933, 22.923], [5.061, 9.582, 18.601], [6.709, 7.729, 17.096], [6.44, 8.469, 21.53], [8.353, 0.922, 17.289], [2.94, 0.692, 21.343], [2.941, 3.218, 21.531], [8.19, 0.726, 23.299], [6.758, 4.095, 14.023], [9.121, 10.097, 16.105], [4.41, 2.729, 16.933], [8.189, 7.351, 21.819], [4.688, 5.977, 23.291], [4.543, 6.694, 17.454], [9.834, 4.468, 16.376], [2.94, 9.934, 22.924], [4.691, 8.785, 23.351], [9.938, 0.687, 21.34], [2.443, 2.706, 17.956], [4.663, 7.16, 19.815], [9.646, 4.95, 18.472], [1.287, 9.785, 19.838], [0.737, 3.351, 17.345], [7.529, 7.076, 15.339], [4.69, 0.727, 23.294], [2.94, 8.467, 21.532], [8.756, 2.874, 17.025], [6.441, 5.943, 21.338], [2.99, 6.389, 18.992], [4.69, 2.102, 21.824], [9.94, 3.212, 21.535], [6.44, 4.686, 22.92], [8.187, 3.537, 23.35], [4.688, 7.353, 21.821], [9.907, 2.971, 19.053], [8.189, 8.785, 23.346], [4.916, 4.739, 16.949], [4.633, 1.447, 19.683], [1.191, 3.534, 23.35], [8.188, 7.199, 19.738], [6.441, 9.936, 22.923], [9.942, 8.464, 21.532], [1.187, 5.975, 23.3], [9.897, 9.914, 19.582], [1.74, 6.351, 17.144], [9.943, 5.936, 21.339], [3.168, 10.299, 19.357], [2.934, 5.941, 21.341], [4.691, 3.536, 23.349], [2.58, 0.763, 17.818], [4.791, 8.662, 16.777], [1.19, 7.347, 21.825], [9.074, 6.291, 16.09], [6.406, 6.72, 18.936], [5.413, 0.464, 12.625], [1.191, 8.784, 23.351], [8.189, 5.978, 23.291], [3.379, 4.512, 18.435], [2.94, 4.685, 22.923], [8.189, 2.099, 21.825], [1.179, 6.88, 19.716], [6.45, 5.216, 15.62], [1.19, 2.099, 21.824], [6.44, 3.219, 21.529], [0.854, 0.003, 14.831], [6.332, 4.924, 18.337], [1.301, 2.525, 19.71], [6.443, 0.693, 21.342], [9.94, 4.684, 22.923], [1.188, 0.724, 23.295], [5.886, 2.505, 14.846], [1.152, 8.13, 17.575], [5.77, 6.323, 12.143], [10.098, 0.953, 18.36], [2.53, 0.631, 14.783], [10.434, 4.82, 12.394], [10.023, 8.27, 18.367], [4.119, 2.478, 11.427], [6.176, 0.447, 19.387], [0.941, 4.657, 15.042], [2.848, 0.753, 13.013], [6.017, 9.265, 13.1], [2.879, 8.524, 18.115], [8.215, 2.256, 19.74], [0.245, 9.873, 10.372], [0.674, 8.184, 15.809], [4.926, 7.919, 12.591], [1.532, 6.718, 13.421], [3.585, 5.294, 15.361], [2.264, 6.56, 15.226], [9.874, 6.539, 19.305], [7.103, 6.192, 13.43], [9.224, 8.557, 14.2]]}, "run_times": ["melt and quench of 2 cells with the learned potential PET-MAD, 64 runs (166 atoms): 2,062 to 4,913 s each on 4 vCPUs (AMD EPYC, Intel Xeon).", "r²SCAN relaxation, 128 runs (166 atoms): 105 to 1,262 s each on 16 vCPUs (AMD EPYC, Intel Xeon).", "HSE06 single point, 4 runs (166 atoms): 441 to 734 s each on 16 vCPUs (AMD EPYC)."]}